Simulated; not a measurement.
{"formula": "La2YMg6", "space_group": "P6/mmm", "property": "Bader charges", "method": {"name": "r²SCAN, with Bader's analysis of the density", "program": "our DFT code", "known_error": "In our tests on over 100 crystals, our DFT code's and VASP's mean charges of an element differed by 0.01 e in the median, and by about 0.3 e at most, in perchlorates, where our DFT code's match a calculation with all the electrons."}, "notes": ["A Bader charge is not an oxidation state: in a salt it's usually smaller, and in an alloy it also counts how the atoms share the space.", "Our own script averages the atoms' charges, and gives any maximum of the density on a bond between two like atoms of a non-metal or metalloid to those atoms.", "Electrons between the atoms, as in an electride, count as an atom's unless the density has a maximum there."], "caution": "Some of these results are doubtful; see the notes after them.", "structure": {"cell": {"a": 9.245, "c": 3.375}, "sites": [["La", "2c", "1/3", "2/3", 0], ["Y", "1a", 0, 0, 0], ["Mg", "6k", 0.3276, 0, 0.5]], "relaxed_in": "r²SCAN", "starting_structure": "a calculated one from the Alexandria database"}, "values": {"mean_charges_e": {"La": 0.45, "Y": 0.74, "Mg": null}, "mean_basin_volumes_Å3": {"La": 32.4, "Y": 26.0, "Mg": 23.8}, "electrons_outside_the_atoms_per_formula_unit": null}, "ground_state": {"method": "r²SCAN", "program": "our DFT code", "energy_above_hull_meV_per_atom": 41, "magnetic_order": "none"}, "notes_on_the_results": {"notes": ["The density has maxima away from the nuclei, whose 1.58 electrons per formula unit belong to no atom.", "Some are so faint that a small change of the density could remove them. Mg has −0.01 e with them and about −0.27 without, so its charge is not settled.", "The basins leave out 6% of the cell, where the density is under 0.001 electrons per bohr³ or belongs to no atom."]}, "run_times": {"this_property": ["Our DFT code, r²SCAN single point with Bader charges (9 atoms, 405 k-points): 24 s on 4 vCPUs (AMD EPYC)."]}}